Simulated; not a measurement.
{"formula": "K2RuONI5", "space_group": "Pnma", "property": "a calculation that gave no result", "of": {"calculation": "a search for hops corrected by DFT", "settings": {"ion": "I", "by": "vacancy", "directions": 1}}, "method": {"name": "a search for hops corrected by DFT, for the crystal as relaxed in r²SCAN+rVV10", "program": "UPET 0.3.1, and the DFT code"}, "notes": ["The remaining notes are on the crystal's structure and ground state.", "The gap of a halide in r²SCAN+rVV10 is typically 25 to 35% too narrow, by our tests.", "With spin–orbit coupling a gap in r²SCAN+rVV10 is usually too narrow, so it needn't be nearer the real one than the gap without."], "caution": "The crystal's structure or ground state is in some doubt; see the notes after the results.", "structure": {"cell": {"a": 14.663, "b": 11.529, "c": 7.714}, "sites": [["K", "8d", 0.1415, 0.0006, 0.1537], ["Ru", "4c", 0.1081, 0.25, 0.6816], ["O", "4c", 0.4673, 0.25, 0.0757], ["N", "4c", 0.0195, 0.25, 0.535], ["I", "4c", 0.0017, 0.25, 0.9735], ["I", "4c", 0.2218, 0.25, 0.4001], ["I", "4c", 0.261, 0.25, 0.8877], ["I", "8d", 0.1104, 0.0129, 0.6879]], "relaxed_in": "r²SCAN+rVV10", "starting_structure": "a calculated one from the Materials Project"}, "ground_state": {"method": "r²SCAN+rVV10", "program": "dft", "energy_above_hull_meV_per_atom": 59, "magnetic_order": "none"}, "notes_on_the_results": {"notes": ["No barrier is given for I by vacancies, since one candidate hop's saddle wasn't reached or wasn't sought, and the learned potential's rough energy halfway along it, 0.48 eV in this supercell, leaves open that this hop gives a lower path, once 0.05 eV is allowed for that energy's error. The search ran in the learned potential PET-MAD, in a supercell of 80 atoms that repeats every 13.9 Å, with the crystal's lattice held. The vacancy is made by removing I⁻, against a uniform background charge. As the potential relaxes it in this supercell, without DFT, the vacancy is lowest at I3. It is 0.12 eV higher at I2, 0.16 eV higher at I4 and 0.19 eV higher at I1. In r²SCAN+rVV10, I3 is the lowest, and I4 is 0.13 eV higher, I2 is 0.13 eV higher and I1 is 0.20 eV higher. Energies are counted from the vacancy's lowest form, and the potential's values, in the same supercell, are in brackets. Those values and all of the potential's other figures below come from structures that the potential relaxed and DFT didn't. The vacancy's hop calculated in r²SCAN+rVV10 is one from I4 to I4, of 4.36 Å, with its saddle at 0.68 eV (0.72). The potential's own energies, on structures that it relaxed and DFT didn't, give 0.72 eV in this supercell. Taken as they stand, DFT's give a path along b at 0.68 eV. That figure is at best an upper limit, and doesn't count as a value. The path also needs 1 other kind of hop, with a lower saddle, which only the potential calculated. In the supercell the potential has 0.72 eV for the saddle that limits its own easiest path, and on the same structures, with no atom moved, a second potential, PET-OMat, has 0.56 eV.", "The remaining notes are on the crystal's structure and ground state.", "The ground state's band edges weren't searched for again with spin–orbit coupling, so its gap with that may be too wide."]}, "run_times": {"this_calculation": ["The learned potential PET-MAD, relaxations and nudged elastic bands for a vacancy's hops, then single points of the smaller cell in PET-OMat (79 atoms, at least 8 paths, minima and saddles relaxed again with 319 atoms): 97 min on 16 vCPUs (AMD EPYC).", "The learned potential PET-MAD, finite-difference Hessian to precondition DFT's steps, 5 runs (79 atoms): 69 to 82 s each on 4 vCPUs (AMD EPYC), summing to 6.5 min.", "r²SCAN+rVV10 single point, 11 runs (79 atoms, 1 k-point, charged cell): 15 to 47 s each on 16 vCPUs, summing to 6.0 min.", "Together these used 28 vCPU-hours."]}}